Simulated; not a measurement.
{"title": "Diffusion of W through IrO₂, by Ir vacancies", "series": ["Guests in IrO₂, on the Ir site", "W in conducting borides, oxides and phosphides, on a metal's site"], "method": "Plane-wave PAW DFT in our DFT code, in a neutral periodic cell of the ideal crystal, of fixed size, at 0 K, with no zero-point energy or spin–orbit coupling. The learned potential PET-MAD-S 1.6 proposed starting structures, and gives none of the values. r²SCAN relaxed them with quicker settings: a 2×2×2 k-mesh, a smearing of 0.2 eV, coarser grids, larger cores for a host's late metals, and plane waves that fade out around 390 eV. r²SCAN's energies are single points at those structures, on a 5×5×5 mesh (interpolated from a coarser one) with that cutoff at 570 eV and a search for lower electronic and magnetic states, and are extrapolated from a smearing of 0.1 eV to none. PBEsol, RPBE and optB86b-vdW gave single points on the coarse mesh, with spin only where r²SCAN has moments and with those structures stretched to each one's own lattice, and take r²SCAN's correction for the mesh. ", "search": "The potential found 19 forms and tried 132 paths between them. r²SCAN then made 17 relaxations, screened the saddles that could matter by single points, and made 8 climbing-image elastic bands, from bent starts. No saddle's vibrations were calculated. The search allows one vacancy, within 5.7 Å of the guest, and at most one host atom on a wrong site, so it leaves out clusters of vacancies. This is diffusion through the perfect lattice, while in a real film grain boundaries are often much faster.", "definitions": "The migration barrier is the highest saddle of the lowest path found on which the guest can travel without end, over the defect's lowest form. The pair has to travel as a whole, so the vacancy must also get round the guest, or leave it and come back. A binding energy is positive where the two attract. The activation energies are the highest saddle over the lone guest on its site, with and without the cost of making the vacancy, and hold at low temperature while few guests are paired. But where a vacancy costs less than the binding energy, most guests on these sites are paired in equilibrium, so the one with equilibrium vacancies counts from the pair, and equals the migration barrier. Clusters aren't allowed for. A guest that prefers another sort of site has to pay that difference too. A removed host atom goes to a reservoir at either of two limits. Each is where the host meets that pure element (face-centred cubic Ir; O₂ gas) or, if that comes first, where the other element's vacancies cost nothing. Each method has its own limits, which are named as in r²SCAN. These are outer bounds, which ignore antisites, the host's other compounds and any that the guest would form. A relaxation volume is by how much the defect would swell the crystal at a fixed shape (which the bulk modulus also assumes), and directions are on the conventional cell's three axes.", "known_errors": "Against measurements, the main method's activation energies with equilibrium vacancies, taken at a pure element's chemical potential or midway between the two and not at these records' narrower limits, were 51% off on average (2.25 eV, and at worst 101% too high, for Mo in MoSi₂) for 10 cases in TiC, ZrC, NbC, NiAl, MoSi₂, TiSi₂, CoSi₂ and TiN, and 9 were too high. That misses our mark for the values. The other functionals erred alike. The cell's size and the search's limits explain a part. The rest, which wasn't tested, is probably that real samples are off stoichiometry, and diffuse by clusters of defects or along boundaries. So diffusion in a real film may be many decades faster. The barrier wasn't checked apart from the other terms. In tests, a final mesh 1.6 times as dense moved 9 barriers by 0.01 eV on average (0.4% of their size, and 0.03 eV at most), and 21 vacancies' formation energies by 0.03 eV on average (1.4% of their size, and 0.13 eV at most). Cells of twice the size moved 14 barriers by 0.09 eV on average (3.0% of their size, and 0.39 eV at most), and 12 vacancies' formation energies by 0.07 eV on average (2.3% of their size, and 0.29 eV at most). VASP in our DFT code's place moved 7 barriers by 0.01 eV on average (0.3% of their size, and 0.02 eV at most), and 4 vacancies' formation energies by 0.01 eV on average (0.3% of their size, and 0.02 eV at most). The search can miss a lower path or form. Of 53 routes that a test searched again, twice as hard and with other potentials, 4 ended with a saddle or a resting form over 0.1 eV lower, and 2 with one that much higher, by up to 23% of the barrier. Binding energies are less sure in proportion. The denser mesh moved 7 of them by 0.03 eV on average (9% of their size, and 0.06 eV at most), and the larger cells moved 10 by 0.04 eV (10%, and 0.14 eV at most).", "doubts": ["Some of these results are doubtful; see the notes after them."], "host": {"name": "IrO₂", "structure": "rutile", "space_group": "P4_2/mnm (136)", "r²SCAN lattice constants, Å": [4.488, 4.488, 3.161], "r²SCAN bulk modulus, GPa": 305, "supercell": "144 sites, at least 12.69 Å from their images", "formation energy, eV per atom": {"r²SCAN": -0.95, "PBEsol": -0.88, "RPBE": -0.61, "optB86b-vdW": -0.95}, "r²SCAN mean Bader charges, e": {"Ir": 1.86, "O": -0.93}, "r²SCAN chemical potentials, in eV from the pure elements'": {"Ir-rich": {"Ir": 0.0, "O": -1.43}, "O-rich": {"Ir": -2.86, "O": 0.0}}}, "values": {"migration barrier, eV": {"r²SCAN": 5.74, "PBEsol": 5.55, "RPBE": 5.19, "optB86b-vdW": 5.4}, "vacancy's formation energy, eV": {"against pure Ir": {"r²SCAN": 3.88, "PBEsol": 2.99, "RPBE": 2.2, "optB86b-vdW": 3.08}, "Ir-rich": {"r²SCAN": 3.88, "PBEsol": 2.99, "RPBE": 2.2, "optB86b-vdW": 3.08}, "O-rich": {"r²SCAN": 1.02, "PBEsol": 0.34, "RPBE": 0.38, "optB86b-vdW": 0.24}}, "activation energy with equilibrium vacancies, eV": {"Ir-rich": {"r²SCAN": 7.53, "PBEsol": 6.51, "RPBE": 5.44, "optB86b-vdW": 6.52}, "O-rich": {"r²SCAN": 5.74, "PBEsol": 5.55, "RPBE": 5.19, "optB86b-vdW": 5.4}}, "binding energy of the lowest pair, eV": {"r²SCAN": 2.08, "PBEsol": 2.03, "RPBE": 1.94, "optB86b-vdW": 1.96}, "activation energy at a fixed concentration of vacancies, eV": {"r²SCAN": 3.65, "PBEsol": 3.52, "RPBE": 3.24, "optB86b-vdW": 3.44}, "r²SCAN binding energy of a pair 5.49 Å apart, partly with the quicker settings, eV": 0.0, "the path's highest hop that moves the guest": {"in which": "the guest moves 1.64 Å", "its top over the lowest pair, eV": {"r²SCAN": 4.23, "PBEsol": 4.18, "RPBE": 3.82, "optB86b-vdW": 4.06}}, "directions": "That barrier is for travel along [0 0 1] or any equivalent. No way in all three dimensions was established. A vacancy that goes further than 5.7 Å from the guest wasn't tried, and might open more directions at that barrier.", "agreement": "r²SCAN, PBEsol, RPBE and optB86b-vdW put the migration barrier from 5.19 to 5.74 eV, a spread of 10% of r²SCAN's value."}, "rates": {"about": "Each is log₁₀ of a rate in s⁻¹, as ν exp(−E/kT) with that functional's energy. ν is 3.5 THz, the frequency in a sine-shaped well of the limiting hop's r²SCAN height, length and mass. That leaves out the entropy and the number of equivalent hops, which can add two or more decades, and an error of 0.1 eV is 0.75 decades at 400 °C.", "one pair's passages over the highest saddle": {"100 °C": {"r²SCAN": -64.9, "PBEsol": -62.4, "RPBE": -57.5, "optB86b-vdW": -60.4}, "400 °C": {"r²SCAN": -30.4, "PBEsol": -29.0, "RPBE": -26.3, "optB86b-vdW": -27.9}, "800 °C": {"r²SCAN": -14.4, "PBEsol": -13.5, "RPBE": -11.8, "optB86b-vdW": -12.8}}}, "the lowest form, in r²SCAN": {"form": "The guest is on a site of Ir, 0.17 Å from its centre. Empty site: Ir (3.0 Å from the guest).", "guest's nearest atoms' distances, Å": {"O": [1.78, 1.78, 1.96, 1.96, 2.07, 2.07]}, "guest's Bader charge, e": 3.03, "guest's Bader volume, Å³": 9.0, "guest's moment, μB": 0.0, "relaxation volume, Å³": -0.2, "atoms around the guest (x y z from it, Å)": "O 0.93 -0.93 1.20; O -0.93 0.93 1.20; O -1.38 -1.38 -0.16; O 1.38 1.38 -0.16; O 0.85 -0.85 -1.68; O -0.85 0.85 -1.68; Ir 0.00 0.00 -3.30; O 1.43 -3.15 -0.17; O -1.43 3.15 -0.17; O 3.15 -1.43 -0.17; O -3.15 1.43 -0.17"}, "the highest saddle, in r²SCAN": {"on a hop in which": "an atom of Ir moves 3.05 Å", "that atom's nearest atoms' distances, Å": {"O": [1.85, 1.85, 1.88, 2.01]}, "guest's nearest atoms' distances, Å": {"O": [1.82, 1.82, 1.96, 1.96, 2.09, 2.1]}, "guest's Bader charge, e": 3.02, "guest's Bader volume, Å³": 9.0, "guest's moment, μB": 0.01, "relaxation volume, Å³": 1.5, "atoms around the guest (x y z from it, Å)": "O -0.61 0.61 1.60; O -0.63 0.63 -1.59; O -1.16 -1.58 0.00; O 1.58 1.16 0.00; O 1.05 -1.05 -1.48; O 1.06 -1.06 1.48; O -0.79 2.59 0.05; O -2.59 0.79 0.04; Ir 0.24 -0.23 -3.14; Ir 0.25 -0.25 3.14"}, "path": {"about": "Energies here are r²SCAN's with the quicker settings, over form A, which is the lowest with the final ones. These hops can be repeated without end, and each round advances the guest by 3.16 Å along [0 0 1] on average.", "forms": {"A": {"energy, eV": 0.0, "form": "The guest is on a site of Ir, 0.17 Å from its centre. Empty site: Ir (3.0 Å from the guest)."}, "B": {"energy, eV": 3.34, "form": "The guest lies off the sites, 1.47 Å from the nearest. Empty sites: Ir (1.8 Å from the guest), Ir (1.8 Å from the guest)."}, "C": {"energy, eV": 2.88, "form": "The guest is on a site of Ir, 0.04 Å from its centre. Empty or shared sites: Ir (3.1 Å from the guest), Ir (3.5 Å from the guest). An atom of Ir (3.3 Å from the guest) lies off the sites, 1.92 Å from an atom of O."}, "D": {"energy, eV": 1.14, "form": "The guest is on a site of Ir, 0.16 Å from its centre. Empty site: Ir (3.4 Å from the guest)."}}, "hops": [{"from": "A", "to": "B", "in which": "the guest moves 1.64 Å", "top, eV": 4.23}, {"from": "B", "to": "A", "in which": "the guest moves 1.64 Å", "top, eV": 4.23}, {"from": "A", "to": "C", "in which": "an atom of Ir moves 2.47 Å", "top, eV": 5.71}, {"from": "C", "to": "D", "in which": "an atom of Ir moves 1.29 Å", "top, eV": 3.83}, {"from": "D", "to": "D", "in which": "an atom of Ir moves 3.05 Å", "top, eV": 5.72}, {"from": "D", "to": "C", "in which": "an atom of Ir moves 1.29 Å", "top, eV": 3.83}, {"from": "C", "to": "A", "in which": "an atom of Ir moves 2.47 Å", "top, eV": 5.71}]}, "notes_on_the_results": {"doubts": ["The search stopped with hops still untried that might give a lower path."]}, "run_times": ["r²SCAN relaxation of the perfect supercell, in our DFT code (144 atoms): 59 s on 16 vCPUs (AMD EPYC).", "r²SCAN single points at the full cutoff, on the fine mesh with a search for lower electronic states, and on the coarse mesh, in our DFT code, 7 runs (143 to 144 atoms): 539 to 9,933 s each on 32 vCPUs (AMD EPYC, AMD EPYC 9755, Intel Xeon).", "single points in PBEsol, RPBE, optB86b-vdW, in our DFT code, 4 runs (143 to 144 atoms): 159 to 18,126 s each on 8 vCPUs (AMD EPYC, Intel Xeon).", "relaxations of a reference crystal or molecule in each functional, in our DFT code, 8 runs (1 to 6 atoms): 8 to 46 s each on 8 vCPUs (AMD EPYC).", "a search for forms and paths with the learned potential PET-MAD-S 1.6, which only proposes structures (143 atoms): 5,658 s on 8 vCPUs (AMD EPYC).", "a stretch of the search for the lowest path, which is many r²SCAN relaxations and elastic bands, in our DFT code, 8 runs (143 atoms): 4 to 10,645 s each on 16 vCPUs (AMD EPYC, AMD EPYC 9755, Intel Xeon).", "single points in HSE06, in our DFT code (143 atoms): 527 s on one H100.", "a search for single sites' forms with the learned potential PET-MAD-S 1.6, which only proposes structures, 2 runs (143 to 144 atoms): 189 to 1,328 s each on 4 vCPUs (AMD EPYC).", "r²SCAN relaxations of one site, in our DFT code, 2 runs (143 to 144 atoms): 71 to 1,409 s each on 8 vCPUs (AMD EPYC, Intel Xeon)."]}